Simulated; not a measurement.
{"formula": "MnAlF5", "space_group": "Immm", "property": "electric field gradients and quadrupole couplings", "method": {"name": "r²SCAN+U (U = 1.7 eV on Mn)", "program": "dft", "known_error": "In our tests on 74 crystals, none a known magnet or with a U, 83 quadrupole couplings lay typically 10% from the measured ones, but small ones can be far off, and in four salts with nearly degenerate d orbitals Fe's Mössbauer splittings were mostly 1.6 to 3 times too large."}, "notes": ["The gradients are for atoms at rest. Vzz is the tensor's principal value of largest size. A coupling is the size of eQVzz/h, for the isotope's tabulated quadrupole moment Q (Stone, IAEA, INDC(NDS)-0833, 2021). A site's number counts its element's sites in the structure's order.", "The gradients are those of the magnetic state, whose order, uneven filling of the orbitals or slight distortion can give a site a gradient or an asymmetry that the structure's symmetry forbids. Where it makes a site's atoms differ, the largest is given. An NQR line leaves out the hyperfine field of that order, which would split it.", "The remaining notes are on the crystal's structure and ground state.", "In our tests on five chlorides and bromides, the gap in r²SCAN with a U was up to 1.5 eV too narrow. We have tested no fluoride, whose gap may be several eV too narrow.", "r²SCAN+U can choose the wrong magnetic order, or give one to a crystal that really has none."], "caution": "Some of these results are doubtful; see the notes after them.", "values": {"sites": {"Mn": {"Vzz_1e21_V_per_m2": -6.14, "asymmetry": 0.93, "isotope": "55Mn", "quadrupole_coupling_size_MHz": 49.0, "highest_NQR_line_MHz": 13.1}, "Al": {"Vzz_1e21_V_per_m2": -1.09, "asymmetry": 0.59, "Vzz_axis": "along c (towards a neighbouring F)", "isotope": "27Al", "quadrupole_coupling_size_MHz": 3.88, "highest_NQR_line_MHz": 1.1}, "F1": {"Vzz_1e21_V_per_m2": 11.4, "asymmetry": 0.27}, "F2": {"Vzz_1e21_V_per_m2": -7.4, "asymmetry": 0.59}, "F3": {"Vzz_1e21_V_per_m2": 10.6, "asymmetry": 0.05}}}, "structure": {"cell": {"a": 3.593, "b": 6.26, "c": 7.597}, "sites": [["Mn", "2a", 0, 0, 0], ["Al", "2c", 0.5, 0.5, 0], ["F", "2d", 0.5, 0, 0.5], ["F", "4h", 0, 0.2909, 0.5], ["F", "4i", 0, 0, 0.266]], "relaxed_in": "r²SCAN+U (U = 1.7 eV on Mn)", "starting_structure": "a calculated one from the Alexandria database"}, "ground_state": {"method": "r²SCAN+U", "program": "dft", "energy_above_hull_meV_per_atom": 14, "magnetic_order": "antiferromagnetic"}, "notes_on_the_results": {"notes": ["By Löwdin's projections, Al's p orbital along the axis of Vzz holds 0.36 electrons, and the two across it 0.36 each on average. These counts move charge from anions to cations, so they compare only between sites with like neighbours, and to about 0.03 electron. In our tests an imbalance of under 0.2 electron followed the gradient poorly.", "Where the asymmetry is near 1, Vzz's sign and axis say little."]}, "run_times": {"this_property": ["r²SCAN+U single point with electric field gradients (14 atoms, 288 k-points, spin-polarised): 13 s on 16 vCPUs (AMD EPYC).", "r²SCAN+U single point (14 atoms, 288 k-points, spin-polarised): 16 s on 16 vCPUs (AMD EPYC).", "Together these used 7.7 vCPU-minutes."]}}